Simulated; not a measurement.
{"formula": "V5O12", "space_group": "C2", "property": "magnetic ordering temperature, exchange couplings and magnons", "method": {"name": "r²SCAN+U (U = 1 eV on V) fit to collinear orders' energies, with a classical Monte Carlo", "program": "The DFT code and UppASD 6.0.2", "known_error": "On oxides and fluorides with a U it was mostly too low, and came within a quarter of the measured ordering temperature for 7 of 9 in our first test but only 1 of 11 in a second, where it gave 0.1 to 2 times the measured one, and it was far too high for a ferromagnetic iodide."}, "notes": ["These values belong to the calculated collinear order, which may well not be the real one, and another order would have others.", "The couplings are from the energies of collinear orders, with the relaxed crystal held. 10 runs were made, in cells of up to 34 atoms. The k-meshes have 18 to 24 points.", "The model leaves out anisotropy, which can hold a collinear order against a small gain.", "The Curie–Weiss temperature is much rougher than an ordering temperature, and can have the wrong sign where couplings compete.", "A coupling's neighbours are the number of such pairs that an atom of its first site has, on average.", "With the same couplings, quantum spins S would have mean-field and Curie–Weiss temperatures (S + 1)/S times as large as these classical ones.", "With a U the couplings and magnons may still be too strong. Classical spins order too low, which can hide that in the temperature.", "An element's sites are numbered as they come in the structure.", "The remaining notes are on the crystal's structure and ground state.", "r²SCAN+U can choose the wrong magnetic order, or give one to a crystal that really has none.", "A U can give moments to a compound with one d electron that really has none, as it does the metal SrVO₃, and VO₂, whose ions really pair."], "caution": "Some of these results are doubtful; see the notes after them.", "structure": {"cell": {"a": 10.032, "b": 8.586, "c": 5.86, "beta": 110.25}, "sites": [["V", "2a", 0, 0, 0], ["V", "4c", 0.2001, 0.6615, 0.9807], ["V", "4c", 0.2191, 0.4819, 0.5066], ["O", "4c", 0.0999, 0.9939, 0.3267], ["O", "4c", 0.1244, 0.1659, 0.9512], ["O", "4c", 0.1329, 0.567, 0.6968], ["O", "4c", 0.1332, 0.8423, 0.9565], ["O", "4c", 0.1575, 0.5576, 0.2036], ["O", "4c", 0.1818, 0.302, 0.4836]], "relaxed_in": "r²SCAN+U (U = 1 eV on V)", "starting_structure": "a calculated one from the Alexandria database"}, "values": {"neel_temperature_K": null, "mean_field_temperature_K": null, "curie_weiss_temperature_K": -13, "model_keeps_the_order": false, "magnon_bandwidth_meV": null, "mean_spins_with_what_they_induce_μB": {"V1": 1.0}, "chief_couplings": [{"pair": "V1–V1", "distance_Å": 5.86, "neighbours": 2, "spins": "parallel", "J_meV": 0.04}, {"pair": "V1–V1", "distance_Å": 6.6, "neighbours": 4, "spins": "opposed", "J_meV": -0.86}, {"pair": "V1–V1", "distance_Å": 7.59, "neighbours": 4, "spins": "opposed", "J_meV": 0.03}, {"pair": "V1–V1", "distance_Å": 8.59, "neighbours": 2, "spins": "parallel", "J_meV": 0.01}]}, "ground_state": {"method": "r²SCAN+U", "program": "dft", "energy_above_hull_meV_per_atom": 48, "magnetic_order": "antiferromagnetic"}, "notes_on_the_results": {"notes": ["They are fitted to E = −Σ J e·e over pairs of unit vectors, so a positive J favours parallel spins. There are 4 couplings, out to 8.6 Å, which take in those of longer bonds. The fit misses the energies by 0.00 meV per spin, where those energies span 3.6 meV per spin.", "All of one atom's couplings add up to: V1 +3.45 meV. In such a sum each counts as positive where it favours this order. In the model, parallel spins lie 3.4 meV per spin above this order, with the structure held.", "Cooled in UppASD, the model ends in another collinear order, 0.03 meV per spin below this order. That gain is 1.7% of the cooled state's energy. In that state the V1–V1 pairs at 5.86 Å that are parallel in this order have a mean cosine of −1.00, and the V1–V1 pairs at 7.59 Å that are opposed in this order have a mean cosine of +1.00.", "In a classical Monte Carlo (UppASD) the cooled state orders at 7.1 K, against 14 K in mean field. Since that state isn't the collinear order that was calculated, neither of its temperatures is given as a value. In one direction its order has next to no stiffness, since its layers or chains are hardly coupled or since couplings cancel, and a lone layer or chain of such spins never quite orders. So the Monte Carlo's figure is only an estimate: the temperature at which the order spreads across the finite sample that was simulated, or across one of its layers. Whether and where the real crystal orders would depend on its anisotropy and on quantum fluctuations, which are left out.", "The remaining notes are on the crystal's structure and ground state.", "Another structure of this formula, one from the Materials Project in space group P2_1/c, lies 21 meV per atom below the crystal."]}, "run_times": {"this_property": ["r²SCAN+U single point, 10 runs (34 atoms, spin-polarised): from 17 s (18 k-points) to 35 s (24 k-points) on 16 vCPUs (AMD EPYC), summing to 4.2 min.", "UppASD, classical Heisenberg Monte Carlo temperature scan with the model's ground state (2 spins and 12 couplings per cell, supercells of some thousands of spins): 32 s on 16 vCPUs (AMD EPYC).", "Together these used 77 vCPU-minutes."]}}